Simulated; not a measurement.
{"formula": "C11H15N3O3", "space_group": "P2_1", "property": "spin–orbit splittings at the band edges", "method": {"name": "r²SCAN with spin–orbit coupling", "program": "dft", "known_error": "In our tests on 11 semiconductors with no atom heavier than tellurium, r²SCAN's split-off energies were typically 5% under the measured ones (in Carrier and Wei, arXiv:cond-mat/0403409), while its gaps are usually too narrow, and its spin splittings have had only one test against measurement (Sakano et al., arXiv:1205.3005)."}, "notes": ["The bands, and so the gap, were made self-consistent with spin–orbit coupling, with no atom moved.", "Coordinates of k are in the reciprocal axes of the conventional cell.", "The remaining notes are on the crystal's structure and ground state.", "In a crystal of molecules, the gap in r²SCAN+rVV10 was typically 35 to 45% narrower than by G₀W₀ in our tests."], "values": {"r²SCAN_gap_without_the_coupling_eV": 2.12, "r²SCAN_gap_with_the_coupling_eV": 2.12, "valence_top_at": "near k = (0.27, 0, −0.21)", "conduction_bottom_at": "near k = (0.08, 0, −0.33)", "valence_spin_splitting_meV": 0, "conduction_spin_splitting_meV": 1}, "structure": {"cell": {"a": 7.731, "b": 7.178, "c": 10.262, "beta": 104.8}, "sites": [["C", "2a", 0.0056, -0.0066, 0.0122], ["C", "2a", 0.0258, 0.0634, 0.1427], ["C", "2a", 0.1133, 0.7462, 0.6921], ["C", "2a", 0.1218, 0.6423, 0.8211], ["C", "2a", 0.156, 0.5, 0.0817], ["C", "2a", 0.1897, 0.7608, 0.4784], ["C", "2a", 0.2358, 0.4667, 0.6056], ["C", "2a", 0.2853, 0.6457, 0.9148], ["C", "2a", 0.3086, 0.5733, 0.047], ["C", "2a", 0.377, 0.1606, 0.8969], ["C", "2a", 0.4889, 0.5153, 0.2749], ["H", "2a", 0.1207, 0.9353, 0.9855], ["H", "2a", 0.1192, 0.6866, 0.3873], ["H", "2a", 0.1632, 0.4498, 0.1823], ["H", "2a", 0.1346, 0.8995, 0.4803], ["H", "2a", 0.1852, 0.3903, 0.6796], ["H", "2a", 0.1866, 0.4002, 0.5076], ["H", "2a", 0.2556, 0.1173, 0.8236], ["H", "2a", 0.3313, 0.7734, 0.4798], ["H", "2a", 0.3822, 0.4635, 0.6352], ["H", "2a", 0.3661, 0.1177, 0.9965], ["H", "2a", 0.3975, 0.7071, 0.8854], ["H", "2a", 0.3899, 0.3123, 0.8952], ["H", "2a", 0.3715, 0.0291, 0.6704], ["H", "2a", 0.4075, 0.6035, 0.3226], ["H", "2a", 0.4479, 0.3704, 0.2815], ["O", "2a", 0.0684, 0.912, 0.6864], ["O", "2a", 0.2214, 0.1379, 0.3447], ["O", "2a", 0.324, 0.9857, 0.1973], ["N", "2a", 0.1715, 0.6582, 0.5959], ["N", "2a", 0.1989, 0.0613, 0.2333], ["N", "2a", 0.4708, 0.5711, 0.1357]], "relaxed_in": "r²SCAN+rVV10", "starting_structure": "a measured one from the Crystallography Open Database"}, "ground_state": {"method": "r²SCAN+rVV10", "program": "dft", "energy_above_hull_meV_per_atom": 278, "magnetic_order": "none"}, "notes_on_the_results": {"notes": ["Without the coupling, neither edge is a threefold level that lies clear of the other bands, so no split-off energy is given.", "Spins at the valence edge: the band's two branches lie within 1 meV of each other. The edge is a valley away from the k-points at which time reversal makes them meet, so it has no linear coefficient.", "Spins at the conduction edge: the band's two branches lie within 1 meV of each other. The edge lies 0.141 Å⁻¹ from the zone-boundary point k = (0, 0, 0.5), where time reversal makes them meet, and 4.2 meV lower than the band there. That is more than the splitting, so the edge has been moved by something else, and no linear coefficient describes it.", "The remaining notes are on the crystal's structure and ground state.", "Its volume ends 6% smaller than in the measured structure from which it began. The calculation leaves out thermal and zero-point expansion."]}, "run_times": {"this_property": ["r²SCAN single point, 2 runs (64 atoms): 19 s (18 k-points) and 23 s (72 k-points) on 16 vCPUs.", "r²SCAN single point with band energies, 3 runs (64 atoms, 18 k-points): from 12 s (bands at 25 k-points) to 17 s (bands at 35 k-points) on 16 vCPUs (AMD EPYC), summing to 45 s.", "r²SCAN+SOC single point with band energies (64 atoms, 18 k-points, with a search for the band edges over many further k-points): 1.9 min on 16 vCPUs (Intel Xeon).", "Together these used 53 vCPU-minutes."]}}